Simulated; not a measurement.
{"formula": "La2CoScO6", "space_group": "Fm-3m", "property": "refractive index and optical absorption", "method": {"name": "r²SCAN+U by independent particles, moved to HSE06's gap, without excitons, local fields, phonons or spin–orbit coupling", "program": "dft"}, "notes": ["r²SCAN+U misplaces the f levels of La, so the transitions from or to them are unreliable.", "The onsets share the error of HSE06's gap. In our tests on eight compounds of Cr, Fe, Co or Ni without moments, HSE06's gap was always wider than the measured one, by 0.5 to 2.3 eV, about as much as it lay above plain r²SCAN's.", "The remaining notes are on the crystal's structure and ground state.", "In a compound of low-spin Fe, Co or Ni without moments, the gap in r²SCAN+U can be too wide as well as too narrow."], "caution": "Some of these results are doubtful; see the notes after them.", "values": {"refractive_index_at_long_wavelengths": 2.22, "electronic_permittivity": 4.95, "refractive_index_at_589_nm": 2.28, "abbe_number": 30, "onset_of_direct_absorption_at_1_per_μm_eV": 4.75, "onset_above_band_gap_eV": 0.55, "onset_of_direct_absorption_at_10_per_μm_eV": 5.07, "direct_absorption_at_589_nm_per_μm": 0, "efficiency_of_an_ideal_solar_cell_0.5_μm_thick_by_direct_absorption_percent": 0.0}, "structure": {"cell": {"a": 7.802}, "sites": [["La", "8c", 0.25, 0.25, 0.25], ["Co", "4a", 0, 0, 0], ["Sc", "4b", 0.5, 0.5, 0.5], ["O", "24e", 0.2408, 0, 0]], "relaxed_in": "r²SCAN+U (U = 2.3 eV on Co)", "starting_structure": "a calculated one from the Alexandria database"}, "ground_state": {"method": "r²SCAN+U", "program": "dft", "energy_above_hull_meV_per_atom": 44, "magnetic_order": "none"}, "notes_on_the_results": {"notes": ["The shift to HSE06's gap, of 1.27 eV, is probably set by d or f levels. It would then be false for the other transitions, and this spectrum far from the real one.", "Every transition is moved up by 1.27 eV, which makes the least direct gap 4.65 eV, as in HSE06. The band gap in HSE06 is 4.20 eV, and without phonons nothing is absorbed between the two.", "The transition across r²SCAN+U's least direct gap, at X, is forbidden or nearly so: its Kane energy 2|p|²/m is under 0.01 eV. The first transition at that point whose mean Kane energy is 1 eV or more lies 1.07 eV higher.", "Up to 12 eV, the mean ε₂, smoothed by 0.1 eV, has peaks of 8.1 at 6.8 eV and 10 at 8.4 eV.", "If this gap lies between the filled and the empty d levels of Co, HSE06 may overstate it, since in pyrite it sets such levels over 1 eV farther apart than GW does (Zhang and Jiang, 2021, Front. Chem. 9, 747972). The onsets would then be too high, and the index too low.", "The remaining notes are on the crystal's structure and ground state.", "The crystal lies 44 meV per atom above another structure of this formula, one from our own calculations in space group P2_1/c."], "on_the_method": {"known_error": "In our test on pyrite, in which so large a shift was set by d levels, this method put the edge of absorption over 1 eV too high."}}, "run_times": {"this_property": ["HSE06 single point (10 atoms, 4×4×4 k-mesh): 8 s on 16 vCPUs (AMD EPYC).", "r²SCAN+U single point with independent-particle optics (10 atoms, 7×7×7 k-mesh, 105 bands, k·p interpolation between the k-points): 42 s on 4 vCPUs (AMD EPYC).", "r²SCAN+U single point with independent-particle optics (10 atoms, 7×7×7 k-mesh, 1 k-point for the optics, 50 empty bands): 12 s on 4 vCPUs (AMD EPYC).", "Together these used 5.7 vCPU-minutes."]}}